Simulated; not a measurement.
{"formula": "Sc4Pt2Ag3", "space_group": "P-3m1", "property": "electric field gradients and quadrupole couplings", "method": {"name": "r²SCAN", "program": "dft", "known_error": "These runs use's own PAW data, which differ from the ground state's."}, "notes": ["The gradients are for atoms at rest. Vzz is the tensor's principal value of largest size. A coupling is the size of eQVzz/h, for the isotope's tabulated quadrupole moment Q (Stone, IAEA, INDC(NDS)-0833, 2021). A site's number counts its element's sites in the structure's order.", "Spin–orbit coupling is left out, which can move the gradients at and beside Pt. In our tests it moved some heavy elements' by next to nothing, and Bi's in Bi₂Se₃ by over half.", "We haven't compared a gradient at Pt with measurement, so the known error doesn't cover it."], "values": {"sites": {"Sc1": {"Vzz_1e21_V_per_m2": -0.46, "asymmetry": 0.0, "isotope": "45Sc", "quadrupole_coupling_size_MHz": 2.44, "highest_NQR_line_MHz": 0.522}, "Sc2": {"Vzz_1e21_V_per_m2": 1.73, "asymmetry": 0.0, "isotope": "45Sc", "quadrupole_coupling_size_MHz": 9.2, "highest_NQR_line_MHz": 1.97}, "Pt": {"Vzz_1e21_V_per_m2": 5.04, "asymmetry": 0.0, "Vzz_axis": "along c (along its bonds to Ag and Sc)"}, "Ag1": {"Vzz_1e21_V_per_m2": -1.54, "asymmetry": 0.0}, "Ag2": {"Vzz_1e21_V_per_m2": 3.64, "asymmetry": 0.0}}}, "structure": {"cell": {"a": 4.636, "c": 9.117}, "sites": [["Sc", "2c", 0, 0, 0.3255], ["Sc", "2d", "1/3", "2/3", 0.1156], ["Pt", "2d", "1/3", "2/3", 0.815], ["Ag", "1a", 0, 0, 0], ["Ag", "2d", "1/3", "2/3", 0.4956]], "relaxed_in": "r²SCAN", "starting_structure": "a calculated one from the Alexandria database"}, "ground_state": {"method": "r²SCAN", "program": "dft", "energy_above_hull_meV_per_atom": 74, "magnetic_order": "none"}, "notes_on_the_results": {"notes": ["By Löwdin's projections in the DFT code, Pt's d orbitals hold 9.06 electrons, and dxy + dx²−y² − (dxz + dyz)/2 − dz² is −0.02, with z along the axis of Vzz. These counts move charge from anions to cations, so they compare only between sites with like neighbours, and to about 0.03 electron. A positive imbalance makes Vzz more positive, but uneven p orbitals, which aren't counted, often outweigh it.", "The gradient at Pt is what is left of large parts that cancel.", "At Sc1, Sc2, Ag1 and Ag2, a coarser mesh of k-points may change the gradient by up to a quarter, or by 0.04 × 10²¹ V/m² where it is small."]}, "run_times": {"this_property": ["r²SCAN single point with electric field gradients (9 atoms, 2,700 k-points): 93 s on 4 vCPUs (Intel Xeon).", "r²SCAN single point with electric field gradients on a coarser k-mesh as a check (9 atoms, 1,344 k-points): 42 s on 4 vCPUs (Intel Xeon).", "r²SCAN single point (9 atoms, 576 k-points): 36 s on 4 vCPUs (Intel Xeon).", "Together these used 11 vCPU-minutes."]}}